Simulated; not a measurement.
{"series": "added Br, on bare GaAs(110)", "what_changes": "the coverage", "about": "These values are gathered from the members' own records, and the series may have further members that aren't given here. A pair of members is compared in the methods that have both. The methods disagree on it if two put it in opposite orders, each by more than any stated margin, and it's otherwise too close to tell if one is within that margin. Signs are counted likewise. A percentage is null where the mean size is within the margin. Agreement between methods doesn't show that they're right.", "quantities": [{"quantity": "the mean energy of 1/2 Br₂(g) → Br(surface), in eV", "methods_and_checks": ["r²SCAN+rVV10, on the lowest structures that a search on learned potentials and DFT's relaxations found. A mean or a change counts from the starting surface. RPBE, rev-vdW-DF2 and HSE06 are single points on the r²SCAN+rVV10 structures and lattice, and of those only rev-vdW-DF2 has dispersion. The cell keeps the untreated lattice, so a modified layer can be strained. Energies have no zero-point, thermal or spin–orbit terms, and none is a barrier. Against measurements, r²SCAN+rVV10 overbound atoms on metals by a mean 12% of their bonds (28% for halogens), where RPBE erred by 5%, and its shifts of levels were off by 38%. Both missed our marks. No binding energy was checked on a semiconductor."], "members": [{"member": "1.5 per nm², or 1/3 for each (1×1) cell of the unreconstructed face", "note": "The added atoms lie on the surface, and break none of its back bonds.", "r²SCAN+rVV10": -1.47, "RPBE": -1.0, "rev-vdW-DF2": -1.33, "HSE06": -1.23}, {"member": "3.0 per nm², or 2/3 for each (1×1) cell of the unreconstructed face", "note": "Back bonds broken in the cell: 4. Added atoms that lie beneath a neighbour: 0. Atoms other than H, N, O, S and halogens that lie over 1.2 Å from the starting places that they best match: 1 As (up to 3.0 Å) and 1 Ga (up to 3.5 Å; 1 lifted by over 1.5 Å, and at most 1.8). New bonds among the surface's own atoms: 2 As–As and 1 As–Ga.", "r²SCAN+rVV10": -1.75, "RPBE": -1.23, "rev-vdW-DF2": -1.58, "HSE06": -1.49}, {"member": "4.4 per nm², or 1 for each (1×1) cell of the unreconstructed face", "note": "Back bonds broken in the cell: 5. Added atoms that lie beneath a neighbour: 0. Atoms other than H, N, O, S and halogens that lie over 1.2 Å from the starting places that they best match: 2 As (up to 3.7 Å) and 1 Ga (up to 3.7 Å; 1 lifted by over 1.5 Å, and at most 1.9). New bonds among the surface's own atoms: 3 As–As and 1 As–Ga.", "r²SCAN+rVV10": -1.72, "RPBE": -1.2, "rev-vdW-DF2": -1.55, "HSE06": -1.46}, {"member": "5.9 per nm², or 4/3 for each (1×1) cell of the unreconstructed face", "note": "Back bonds broken in the cell: 8. Added atoms that lie beneath a neighbour: 0. Atoms other than H, N, O, S and halogens that lie over 1.2 Å from the starting places that they best match: 2 As (up to 3.1 Å) and 2 Ga (up to 3.6 Å; 2 lifted by over 1.5 Å, and at most 1.7). New bonds among the surface's own atoms: 4 As–As and 2 As–Ga.", "r²SCAN+rVV10": -1.73, "RPBE": -1.2, "rev-vdW-DF2": -1.56, "HSE06": -1.46}, {"member": "8.9 per nm², or 2 for each (1×1) cell of the unreconstructed face", "note": "Back bonds broken in the cell: 14. Added atoms that lie beneath a neighbour: 2. Atoms other than H, N, O, S and halogens that lie over 1.2 Å from the starting places that they best match: 4 As (up to 8.0 Å; 4 lifted by over 1.5 Å, and at most 5.6) and 2 Ga (up to 7.2 Å; 2 lifted by over 1.5 Å, and at most 4.1). New bonds among the surface's own atoms: 5 As–As and 3 As–Ga.", "r²SCAN+rVV10": -1.53, "RPBE": -1.12, "rev-vdW-DF2": -1.4, "HSE06": -1.31}, {"member": "11.8 per nm², or 8/3 for each (1×1) cell of the unreconstructed face", "note": "Back bonds broken in the cell: 13. Added atoms that lie beneath a neighbour: 2. Atoms other than H, N, O, S and halogens that lie over 1.2 Å from the starting places that they best match: 4 As (up to 5.7 Å; 4 lifted by over 1.5 Å, and at most 3.4) and 2 Ga (up to 7.1 Å; 2 lifted by over 1.5 Å, and at most 3.9). New bonds among the surface's own atoms: 3 As–As and 2 As–Ga.", "r²SCAN+rVV10": -1.4, "RPBE": -0.95, "rev-vdW-DF2": -1.28, "HSE06": -1.15}, {"member": "13.3 per nm², or 3 for each (1×1) cell of the unreconstructed face", "note": "Back bonds broken in the cell: 19. Added atoms that lie beneath a neighbour: 6. Atoms other than H, N, O, S and halogens that lie over 1.2 Å from the starting places that they best match: 5 As (up to 3.1 Å) and 6 Ga (up to 7.3 Å; 5 lifted by over 1.5 Å, and at most 5.5). With so many moved, another matching of the atoms could give far fewer broken and new bonds. New bonds among the surface's own atoms: 8 As–As and 2 As–Ga.", "r²SCAN+rVV10": -1.36, "RPBE": -0.93, "rev-vdW-DF2": -1.25, "HSE06": -1.13}, {"member": "17.7 per nm², or 4 for each (1×1) cell of the unreconstructed face", "note": "Back bonds broken in the cell: 19. Added atoms that lie beneath a neighbour: 9. Atoms other than H, N, O, S and halogens that lie over 1.2 Å from the starting places that they best match: 6 As (up to 6.8 Å; 2 lifted by over 1.5 Å, and at most 5.8) and 6 Ga (up to 7.4 Å; 6 lifted by over 1.5 Å, and at most 6.8). With so many moved, another matching of the atoms could give far fewer broken and new bonds. New bonds among the surface's own atoms: 6 As–As and 1 As–Ga.", "r²SCAN+rVV10": -1.22, "RPBE": -0.82, "rev-vdW-DF2": -1.12, "HSE06": -0.99}], "agreement": {"margin": 0.03, "all methods": {"on_each_member's_sign": {"agree": 8, "disagree": 0}, "on_each_pair's_order": {"agree": 24, "disagree": 0, "too_close_to_tell": 4}}, "RPBE against r²SCAN+rVV10": {"on_each_member's_sign": {"agree": 8, "disagree": 0}, "on_each_pair's_order": {"agree": 24, "disagree": 0, "too_close_to_tell": 4}, "mean_difference": 0.466, "mean_absolute_difference_as_percent_of_the_mean_size": 30.6, "mean_absolute_difference_in_changes_between_members_as_percent_of_their_mean_size": 26.6}, "rev-vdW-DF2 against r²SCAN+rVV10": {"on_each_member's_sign": {"agree": 8, "disagree": 0}, "on_each_pair's_order": {"agree": 24, "disagree": 0, "too_close_to_tell": 4}, "mean_difference": 0.139, "mean_absolute_difference_as_percent_of_the_mean_size": 9.1, "mean_absolute_difference_in_changes_between_members_as_percent_of_their_mean_size": 14.4}, "HSE06 against r²SCAN+rVV10": {"on_each_member's_sign": {"agree": 8, "disagree": 0}, "on_each_pair's_order": {"agree": 24, "disagree": 0, "too_close_to_tell": 4}, "mean_difference": 0.245, "mean_absolute_difference_as_percent_of_the_mean_size": 16.1, "mean_absolute_difference_in_changes_between_members_as_percent_of_their_mean_size": 9.1}}}, {"quantity": "the rise of the vacuum level over the slab's inside, in eV", "methods_and_checks": [{"for": ["1.5 per nm², or 1/3 for each (1×1) cell of the unreconstructed face"], "about": "r²SCAN+rVV10, on the lowest structures that a search on learned potentials and DFT's relaxations found. A mean or a change counts from the starting surface. RPBE, rev-vdW-DF2 and HSE06 are single points on the r²SCAN+rVV10 structures and lattice, and of those only rev-vdW-DF2 has dispersion. The cell keeps the untreated lattice, so a modified layer can be strained. Energies have no zero-point, thermal or spin–orbit terms, and none is a barrier. Against measurements, r²SCAN+rVV10 overbound atoms on metals by a mean 12% of their bonds (28% for halogens), where RPBE erred by 5%, and its shifts of levels were off by 38%. Both missed our marks. No binding energy was checked on a semiconductor."}, {"for": ["3.0 per nm², or 2/3 for each (1×1) cell of the unreconstructed face", "4.4 per nm², or 1 for each (1×1) cell of the unreconstructed face", "5.9 per nm², or 4/3 for each (1×1) cell of the unreconstructed face", "8.9 per nm², or 2 for each (1×1) cell of the unreconstructed face", "11.8 per nm², or 8/3 for each (1×1) cell of the unreconstructed face", "13.3 per nm², or 3 for each (1×1) cell of the unreconstructed face", "17.7 per nm², or 4 for each (1×1) cell of the unreconstructed face"], "about": "r²SCAN+rVV10, on the lowest structures that a search on learned potentials and DFT's relaxations found. A mean or a change counts from the starting surface. RPBE, rev-vdW-DF2 and HSE06 are single points on the r²SCAN+rVV10 structures and lattice, and of those only rev-vdW-DF2 has dispersion. The cell keeps the untreated lattice, so a modified layer can be strained. Energies have no zero-point, thermal or spin–orbit terms, and none is a barrier. Against measurements, r²SCAN+rVV10 overbound atoms on metals by a mean 12% of their bonds (28% for halogens), where RPBE erred by 5%, and its shifts of levels were off by 38%. Both missed our marks. No binding energy was checked on a semiconductor. A rebuilt layer's shift of levels depends on the structure that its search ended in, which all the methods share. In 76 such layers a second search moved it by a mean 22% (0.24 eV) in r²SCAN+rVV10, and by up to 2 eV, with a change of sign. It moved 78 plain overlayers' shifts by a mean 4%, and seven of those by 0.05 to 0.5 eV."}], "members": [{"member": "1.5 per nm², or 1/3 for each (1×1) cell of the unreconstructed face", "r²SCAN+rVV10": 0.38, "RPBE": 0.39, "rev-vdW-DF2": 0.38, "HSE06": 0.4}, {"member": "3.0 per nm², or 2/3 for each (1×1) cell of the unreconstructed face", "r²SCAN+rVV10": 0.76, "RPBE": 0.76, "rev-vdW-DF2": 0.74, "HSE06": 0.81}, {"member": "4.4 per nm², or 1 for each (1×1) cell of the unreconstructed face", "r²SCAN+rVV10": 0.93, "RPBE": 0.93, "rev-vdW-DF2": 0.9, "HSE06": 0.99}, {"member": "5.9 per nm², or 4/3 for each (1×1) cell of the unreconstructed face", "r²SCAN+rVV10": 1.12, "RPBE": 1.12, "rev-vdW-DF2": 1.09, "HSE06": 1.2}, {"member": "8.9 per nm², or 2 for each (1×1) cell of the unreconstructed face", "r²SCAN+rVV10": 0.15, "RPBE": 0.2, "rev-vdW-DF2": 0.18, "HSE06": 0.2}, {"member": "11.8 per nm², or 8/3 for each (1×1) cell of the unreconstructed face", "r²SCAN+rVV10": 0.85, "RPBE": 0.87, "rev-vdW-DF2": 0.85, "HSE06": 0.92}, {"member": "13.3 per nm², or 3 for each (1×1) cell of the unreconstructed face", "r²SCAN+rVV10": 1.34, "RPBE": 1.35, "rev-vdW-DF2": 1.3, "HSE06": 1.43}, {"member": "17.7 per nm², or 4 for each (1×1) cell of the unreconstructed face", "r²SCAN+rVV10": 1.63, "RPBE": 1.61, "rev-vdW-DF2": 1.54, "HSE06": 1.75}], "agreement": {"margin": 0.03, "all methods": {"on_each_member's_sign": {"agree": 8, "disagree": 0}, "on_each_pair's_order": {"agree": 28, "disagree": 0}}, "RPBE against r²SCAN+rVV10": {"on_each_member's_sign": {"agree": 8, "disagree": 0}, "on_each_pair's_order": {"agree": 28, "disagree": 0}, "mean_difference": 0.00875, "mean_absolute_difference_as_percent_of_the_mean_size": 1.5, "mean_absolute_difference_in_changes_between_members_as_percent_of_their_mean_size": 3.9}, "rev-vdW-DF2 against r²SCAN+rVV10": {"on_each_member's_sign": {"agree": 8, "disagree": 0}, "on_each_pair's_order": {"agree": 28, "disagree": 0}, "mean_difference": -0.0225, "mean_absolute_difference_as_percent_of_the_mean_size": 3.4, "mean_absolute_difference_in_changes_between_members_as_percent_of_their_mean_size": 7.0}, "HSE06 against r²SCAN+rVV10": {"on_each_member's_sign": {"agree": 8, "disagree": 0}, "on_each_pair's_order": {"agree": 28, "disagree": 0}, "mean_difference": 0.0675, "mean_absolute_difference_as_percent_of_the_mean_size": 7.5, "mean_absolute_difference_in_changes_between_members_as_percent_of_their_mean_size": 6.1}}}, {"quantity": "the energy to take off GaBr(g), in eV", "methods_and_checks": ["r²SCAN+rVV10. Each value is one local removal from the lowest structure that a search found, with ligands from within 5 Å. What stays behind was only relaxed, so a value is an upper bound, and can jump by several eV between members with the atom that was within reach and how well its hole heals. All the methods share those structures, so their agreement doesn't make such a jump a trend in etching. None has been checked against a measurement. RPBE, rev-vdW-DF2 and HSE06 are single points on the r²SCAN+rVV10 structures and lattice, and of those only rev-vdW-DF2 has dispersion. The cell keeps the untreated lattice, so a modified layer can be strained. Energies have no zero-point, thermal or spin–orbit terms, and none is a barrier."], "members": [{"member": "1.5 per nm², or 1/3 for each (1×1) cell of the unreconstructed face", "note": "Bonds cut: 3 As–Ga and 1 As–Br. It had none of its 1 ligand, and took 1 from other atoms.", "r²SCAN+rVV10": 2.4, "RPBE": 0.9, "rev-vdW-DF2": 1.68, "HSE06": 1.85}, {"member": "3.0 per nm², or 2/3 for each (1×1) cell of the unreconstructed face", "note": "Bonds cut: 2 As–Ga and 1 Ga–Br. It had 1 of its 1 ligand already.", "r²SCAN+rVV10": 2.92, "RPBE": 1.65, "rev-vdW-DF2": 2.25, "HSE06": 2.55}, {"member": "4.4 per nm², or 1 for each (1×1) cell of the unreconstructed face", "note": "Bonds cut: 2 As–Ga and 1 Ga–Br. It had 1 of its 1 ligand already.", "r²SCAN+rVV10": 2.76, "RPBE": 1.47, "rev-vdW-DF2": 2.09, "HSE06": 2.29}, {"member": "5.9 per nm², or 4/3 for each (1×1) cell of the unreconstructed face", "note": "Bonds cut: 2 As–Ga and 1 Ga–Br. It had 1 of its 1 ligand already.", "r²SCAN+rVV10": 2.65, "RPBE": 1.07, "rev-vdW-DF2": 1.91, "HSE06": 2.04}, {"member": "8.9 per nm², or 2 for each (1×1) cell of the unreconstructed face", "note": "Bonds cut: 3 Ga–Br. It had 1 of its 1 ligand already. With the rest in its lowest known form it would be 3.34 eV in r²SCAN+rVV10.", "r²SCAN+rVV10": 3.9, "RPBE": 2.52, "rev-vdW-DF2": 3.17, "HSE06": 3.35}, {"member": "11.8 per nm², or 8/3 for each (1×1) cell of the unreconstructed face", "note": "Bonds cut: 3 Ga–Br. It had 1 of its 1 ligand already. With the rest in its lowest known form it would be 2.19 eV in r²SCAN+rVV10.", "r²SCAN+rVV10": 3.01, "RPBE": 2.2, "rev-vdW-DF2": 2.47, "HSE06": 2.62}, {"member": "13.3 per nm², or 3 for each (1×1) cell of the unreconstructed face", "note": "Bonds cut: 2 As–Ga and 1 Ga–Br. It had 1 of its 1 ligand already.", "r²SCAN+rVV10": 3.05, "RPBE": 1.15, "rev-vdW-DF2": 2.25, "HSE06": 2.36}], "agreement": {"margin": 0.03, "all methods": {"on_each_member's_sign": {"agree": 7, "disagree": 0}, "on_each_pair's_order": {"agree": 18, "disagree": 3}}, "RPBE against r²SCAN+rVV10": {"on_each_member's_sign": {"agree": 7, "disagree": 0}, "on_each_pair's_order": {"agree": 18, "disagree": 3}, "mean_difference": -1.39, "mean_absolute_difference_as_percent_of_the_mean_size": 47.0, "mean_absolute_difference_in_changes_between_members_as_percent_of_their_mean_size": 73.9}, "rev-vdW-DF2 against r²SCAN+rVV10": {"on_each_member's_sign": {"agree": 7, "disagree": 0}, "on_each_pair's_order": {"agree": 19, "disagree": 1, "too_close_to_tell": 1}, "mean_difference": -0.696, "mean_absolute_difference_as_percent_of_the_mean_size": 23.5, "mean_absolute_difference_in_changes_between_members_as_percent_of_their_mean_size": 17.7}, "HSE06 against r²SCAN+rVV10": {"on_each_member's_sign": {"agree": 7, "disagree": 0}, "on_each_pair's_order": {"agree": 19, "disagree": 2}, "mean_difference": -0.519, "mean_absolute_difference_as_percent_of_the_mean_size": 17.5, "mean_absolute_difference_in_changes_between_members_as_percent_of_their_mean_size": 26.7}}}, {"quantity": "the energy to take off GaBr₃(g), in eV", "methods_and_checks": ["r²SCAN+rVV10. Each value is one local removal from the lowest structure that a search found, with ligands from within 5 Å. What stays behind was only relaxed, so a value is an upper bound, and can jump by several eV between members with the atom that was within reach and how well its hole heals. All the methods share those structures, so their agreement doesn't make such a jump a trend in etching. None has been checked against a measurement. RPBE, rev-vdW-DF2 and HSE06 are single points on the r²SCAN+rVV10 structures and lattice, and of those only rev-vdW-DF2 has dispersion. The cell keeps the untreated lattice, so a modified layer can be strained. Energies have no zero-point, thermal or spin–orbit terms, and none is a barrier."], "members": [{"member": "3.0 per nm², or 2/3 for each (1×1) cell of the unreconstructed face", "note": "Bonds cut: 2 As–Ga and 2 Ga–Br. It had 2 of its 3 ligands, and took 1 from other atoms. With the rest in its lowest known form it would be 3.14 eV in r²SCAN+rVV10.", "r²SCAN+rVV10": 4.5, "RPBE": 2.61, "rev-vdW-DF2": 3.89, "HSE06": 3.74}, {"member": "4.4 per nm², or 1 for each (1×1) cell of the unreconstructed face", "note": "Bonds cut: 3 As–Ga and 3 Ga–Br. It had 1 of its 3 ligands, and took 2 from other atoms. With the rest in its lowest known form it would be 2.93 eV in r²SCAN+rVV10.", "r²SCAN+rVV10": 3.78, "RPBE": 1.78, "rev-vdW-DF2": 3.12, "HSE06": 2.92}, {"member": "5.9 per nm², or 4/3 for each (1×1) cell of the unreconstructed face", "note": "Bonds cut: 2 As–Ga and 3 Ga–Br. It had 2 of its 3 ligands, but by the net change it left 1 of those behind, and took 2 from other atoms. With the rest in its lowest known form it would be 2.97 eV in r²SCAN+rVV10.", "r²SCAN+rVV10": 3.9, "RPBE": 2.39, "rev-vdW-DF2": 3.44, "HSE06": 3.18}, {"member": "8.9 per nm², or 2 for each (1×1) cell of the unreconstructed face", "note": "Bonds cut: 1 Ga–Br. It had 3 of its 3 ligands already.", "r²SCAN+rVV10": 1.07, "RPBE": -0.13, "rev-vdW-DF2": 0.95, "HSE06": 0.31}, {"member": "11.8 per nm², or 8/3 for each (1×1) cell of the unreconstructed face", "note": "Bonds cut: 1 Ga–Br. It had 3 of its 3 ligands already.", "r²SCAN+rVV10": 0.98, "RPBE": -0.5, "rev-vdW-DF2": 0.84, "HSE06": 0.09}, {"member": "13.3 per nm², or 3 for each (1×1) cell of the unreconstructed face", "note": "Bonds cut: 1 Ga–Br. It had 3 of its 3 ligands already.", "r²SCAN+rVV10": 1.05, "RPBE": -0.45, "rev-vdW-DF2": 0.92, "HSE06": 0.14}, {"member": "17.7 per nm², or 4 for each (1×1) cell of the unreconstructed face", "note": "Bonds cut: 1 Ga–Br. It had 3 of its 3 ligands already.", "r²SCAN+rVV10": 1.1, "RPBE": -0.56, "rev-vdW-DF2": 0.9, "HSE06": 0.17}], "agreement": {"margin": 0.03, "all methods": {"on_each_member's_sign": {"agree": 3, "disagree": 4}, "on_each_pair's_order": {"agree": 17, "disagree": 2, "too_close_to_tell": 2}}, "RPBE against r²SCAN+rVV10": {"on_each_member's_sign": {"agree": 3, "disagree": 4}, "on_each_pair's_order": {"agree": 17, "disagree": 2, "too_close_to_tell": 2}, "mean_difference": -1.61, "mean_absolute_difference_as_percent_of_the_mean_size": 68.6, "mean_absolute_difference_in_changes_between_members_as_percent_of_their_mean_size": 17.8}, "rev-vdW-DF2 against r²SCAN+rVV10": {"on_each_member's_sign": {"agree": 7, "disagree": 0}, "on_each_pair's_order": {"agree": 18, "disagree": 0, "too_close_to_tell": 3}, "mean_difference": -0.331, "mean_absolute_difference_as_percent_of_the_mean_size": 14.2, "mean_absolute_difference_in_changes_between_members_as_percent_of_their_mean_size": 15.3}, "HSE06 against r²SCAN+rVV10": {"on_each_member's_sign": {"agree": 7, "disagree": 0}, "on_each_pair's_order": {"agree": 18, "disagree": 0, "too_close_to_tell": 3}, "mean_difference": -0.833, "mean_absolute_difference_as_percent_of_the_mean_size": 35.6, "mean_absolute_difference_in_changes_between_members_as_percent_of_their_mean_size": 5.6}}}, {"quantity": "the energy to take off AsBr₃(g), in eV", "methods_and_checks": ["r²SCAN+rVV10. Each value is one local removal from the lowest structure that a search found, with ligands from within 5 Å. What stays behind was only relaxed, so a value is an upper bound, and can jump by several eV between members with the atom that was within reach and how well its hole heals. All the methods share those structures, so their agreement doesn't make such a jump a trend in etching. None has been checked against a measurement. RPBE, rev-vdW-DF2 and HSE06 are single points on the r²SCAN+rVV10 structures and lattice, and of those only rev-vdW-DF2 has dispersion. The cell keeps the untreated lattice, so a modified layer can be strained. Energies have no zero-point, thermal or spin–orbit terms, and none is a barrier."], "members": [{"member": "3.0 per nm², or 2/3 for each (1×1) cell of the unreconstructed face", "note": "Bonds cut: 2 As–As, 1 As–Ga and 4 Ga–Br. It had none of its 3 ligands, and took 3 from other atoms.", "r²SCAN+rVV10": 4.87, "RPBE": 2.89, "rev-vdW-DF2": 4.0, "HSE06": 4.09}, {"member": "4.4 per nm², or 1 for each (1×1) cell of the unreconstructed face", "note": "Bonds cut: 2 As–As, 1 As–Ga and 5 Ga–Br. It had none of its 3 ligands, and took 3 from other atoms.", "r²SCAN+rVV10": 5.68, "RPBE": 3.13, "rev-vdW-DF2": 4.6, "HSE06": 4.68}, {"member": "5.9 per nm², or 4/3 for each (1×1) cell of the unreconstructed face", "note": "Bonds cut: 2 As–As, 1 As–Ga and 4 Ga–Br. It had none of its 3 ligands, and took 3 from other atoms.", "r²SCAN+rVV10": 4.33, "RPBE": 2.29, "rev-vdW-DF2": 3.47, "HSE06": 3.46}, {"member": "8.9 per nm², or 2 for each (1×1) cell of the unreconstructed face", "note": "Bonds cut: 3 As–As, 4 Ga–Br and 1 As–Br. It had none of its 3 ligands, and took 3 from other atoms. With the rest in its lowest known form it would be 3.15 eV in r²SCAN+rVV10.", "r²SCAN+rVV10": 3.57, "RPBE": 2.08, "rev-vdW-DF2": 3.04, "HSE06": 2.96}, {"member": "11.8 per nm², or 8/3 for each (1×1) cell of the unreconstructed face", "note": "Bonds cut: 1 As–As and 1 As–Br. It had 2 of its 3 ligands, and took 1 from other atoms.", "r²SCAN+rVV10": 1.61, "RPBE": 0.11, "rev-vdW-DF2": 1.38, "HSE06": 0.88}, {"member": "13.3 per nm², or 3 for each (1×1) cell of the unreconstructed face", "note": "Bonds cut: 2 As–As and 2 Ga–Br. It had 1 of its 3 ligands, and took 2 from other atoms. With the rest in its lowest known form it would be 2.15 eV in r²SCAN+rVV10.", "r²SCAN+rVV10": 3.06, "RPBE": 0.45, "rev-vdW-DF2": 2.65, "HSE06": 1.71}], "agreement": {"margin": 0.03, "all methods": {"on_each_member's_sign": {"agree": 6, "disagree": 0}, "on_each_pair's_order": {"agree": 15, "disagree": 0}}, "RPBE against r²SCAN+rVV10": {"on_each_member's_sign": {"agree": 6, "disagree": 0}, "on_each_pair's_order": {"agree": 15, "disagree": 0}, "mean_difference": -2.03, "mean_absolute_difference_as_percent_of_the_mean_size": 52.6, "mean_absolute_difference_in_changes_between_members_as_percent_of_their_mean_size": 33.2}, "rev-vdW-DF2 against r²SCAN+rVV10": {"on_each_member's_sign": {"agree": 6, "disagree": 0}, "on_each_pair's_order": {"agree": 15, "disagree": 0}, "mean_difference": -0.663, "mean_absolute_difference_as_percent_of_the_mean_size": 17.2, "mean_absolute_difference_in_changes_between_members_as_percent_of_their_mean_size": 22.5}, "HSE06 against r²SCAN+rVV10": {"on_each_member's_sign": {"agree": 6, "disagree": 0}, "on_each_pair's_order": {"agree": 15, "disagree": 0}, "mean_difference": -0.89, "mean_absolute_difference_as_percent_of_the_mean_size": 23.1, "mean_absolute_difference_in_changes_between_members_as_percent_of_their_mean_size": 17.3}}}]}